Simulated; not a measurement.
{"formula": "Fe2MnSi", "space_group": "P4/mmm", "property": "magnetic moments under pressure", "method": {"name": "r²SCAN, from cells of slightly less and more volume with the shape and atoms relaxed, at 0 K", "program": "dft", "known_error": "In our tests of r²SCAN on three strongly magnetic metals, the net moment's fall with pressure was within 12% of the measured one in two of them, but three times too small in YFe₂, and in 29 crystals whose d ln m/d ln V was 1 or more, another meta-GGA found no magnetic order in half, and typically differed by a factor of two in the rest."}, "notes": ["The remaining notes are on the crystal's structure and ground state.", "r²SCAN puts the magnetic metals Cr, Fe and Co too low in energy beside many of their compounds, so one that has been made can seem unstable, most of all where that element is among its competing phases.", "r²SCAN can give a metal moments that are too large, or that the real one lacks, and can choose the wrong order."], "caution": "The crystal's structure or ground state is in some doubt; see the notes after the results.", "values": {"log_moment_slope_with_log_volume": 0.66, "hydrostatic_bulk_modulus_GPa": 191}, "structure": {"cell": {"a": 3.536, "c": 3.724}, "sites": [["Fe", "2e", 0, 0.5, 0.5], ["Mn", "1a", 0, 0, 0], ["Si", "1c", 0.5, 0.5, 0]], "relaxed_in": "r²SCAN", "starting_structure": "a calculated one from the Alexandria database"}, "ground_state": {"method": "r²SCAN", "program": "dft", "energy_above_hull_meV_per_atom": 41, "magnetic_order": "ferromagnetic"}, "notes_on_the_results": {"notes": ["With 2% less and more volume (steps of 0.02 in ln V), and the shape and atoms relaxed, in the same magnetic order, the pressure changes by +3.95 and −3.69 GPa, which is a bulk modulus of 191 GPa. Each 1% of volume changes a by 0.30% and c by 0.39%.", "The integral of the spin density's size, which is 2.03 μB per atom, changes by −1.41% when squeezed and by +1.24% when stretched, so d ln m/d ln V is 0.66. The net moment changes by −0.066 and +0.055 μB per formula unit.", "The remaining notes are on the crystal's structure and ground state.", "The crystal's relaxation moved far from the starting structure."]}, "run_times": {"this_property": ["r²SCAN relaxation in a fixed cell, 7 runs (4 atoms, 4,394 k-points, spin-polarised, 1 step): 10 to 17 s each on 16 vCPUs (AMD EPYC), summing to 87 s."]}}